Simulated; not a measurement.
{"material": "amorphous SiO₂/largely crystalline HfO₂ with an oxide layer of 75% Sn and 25% Li", "family": "dipole layers between amorphous silica and largely crystalline hafnia", "design": {"dopant": "Sn", "codopant": "Li", "share": 25}, "added_cations_1e14_per_cm2": {"Li": 1.81, "Sn": 5.44}, "method": "Learned potentials made this structure. NEP89 quenched the two films, and PET-MAD relaxed them, and then, with every mass set to 25 u, melted the middle of the stack at 5000 K, held it at 3200 K for 4.5 ps, cooled it to 1400 K in 9 ps and then to 100 K, and relaxed it. r²SCAN at 500 eV (PAW, Γ point, dipole correction) then relaxed it for up to 12 steps, towards 0.12 eV/Å. Atoms tagged 0 stayed where the potentials put them, and those tagged 2 moved as one body. The undoped stacks' and crystalline oxides' values were calculated beforehand in the DFT code, with the same PAW files. A threshold shift is the vacuum step of a blank, which is the same stack with a layer of HfO₂, less this stack's.", "check_against_measurements": "This method missed its check: for six elements, differences between mean shifts were 0.32 V off, where 0.25 was allowed and predicting no change gives 0.44. That supports a large change's direction, and not its size. The other quantities are unchecked. No measured shift was compared for Li. No measured shift was compared for Sn.", "limits": "There is no silicon channel, gate metal or fixed charge, and the layer was put at the interface by hand. The potentials have no explicit long-range electrostatics. PET-MAD's energies favour large dipoles more than r²SCAN's do, so it probably exaggerates differences between layers. The slab's free faces can set its gap. The melt's height is fixed by an assumed volume for each oxide, which the added thickness mostly repeats.", "note": "This is one small glass. Its step scatters from glass to glass by 0.6 to 1.2 V, depending on the layer, so only the mean of many is a prediction. A state's shares are as the DFT code divides it among the atoms, and another division would give other shares.", "zero_of_the_shifts": "The blank only adds HfO₂ to HfO₂, which should shift nothing, yet its vacuum step lies 0.26 ± 0.05 V from that of the stack with no layer, for an unknown cause. So the zero of these shifts is unsure by about that much, and those from the blank were mostly more negative than the measured ones.", "threshold_shift_of_all_cells_V": {"mean": -0.307, "standard_error": 0.076, "cells": 122, "mean_from_the_stack_with_no_layer": -0.059}, "r2SCAN": {"vacuum_step_hafnia_less_silica_eV": -1.49, "slab_gap_eV": 3.125, "highest_filled_state_shares": {"Si": 0.0, "O": 0.95, "Hf": 0.03, "Sn": 0.01, "Li": 0.0}, "lowest_empty_state_shares": {"Si": 0.03, "O": 0.57, "Hf": 0.06, "Sn": 0.33, "Li": 0.01}, "threshold_shift_V": -0.294, "largest_force_left_eV_per_angstrom": 0.065, "dopants": {"Li": {"effective_coordination_number": 2.97, "oxygen_bond_angstrom": 2.004, "share_of_its_oxygens_on_Si": 0.71, "share_of_its_oxygens_on_Hf": 0.29}, "Sn": {"effective_coordination_number": 4.9, "oxygen_bond_angstrom": 2.018, "share_of_its_oxygens_on_Si": 0.38, "share_of_its_oxygens_on_Hf": 0.62}}, "Si_O_Si_bridges": 42, "oxygens_on_one_Si": 12, "O_O_bonds": 0}, "structure_from_the_learned_potentials": {"cell_angstrom": [10.5, 10.5, 29.0], "elements": "Si Si Si O O Si O Si O O O O O Si O Si O Si O O O Si O O Si O O O O O Si Si Si O Si Si O Si O O O O Si O Si O O O O O Si Si O O O Si Si O O O Si O O Si O O O O O O O O O O Hf O Hf Hf Hf O O Hf O O O O O O Hf Hf O Hf Hf O O Hf Hf O O Hf Hf Hf O O O Hf O Hf O Hf Hf O O O O O Hf O O Hf O O O O O O O O O O Hf O O O O O Hf O O Hf O O O Hf O Sn O Sn Sn O O O Sn Sn O O O O Li O O Sn Li O O", "tags": "011111111000010101011101111100100011001111100111110000000001000010010111211122221121122112212122121221212111221211121122111121211211222121222221111111111111111111111", "positions_angstrom": [[6.223, 4.49, 6.592], [5.434, 4.615, 9.359], [0.141, 2.749, 11.539], [3.817, 2.377, 12.618], [9.66, 8.634, 14.234], [2.609, 5.467, 9.318], [1.177, 4.8, 9.197], [0.463, 8.22, 15.16], [2.962, 5.613, 10.902], [4.187, 0.811, 5.942], [7.568, 8.087, 6.044], [6.368, 3.982, 8.12], [7.666, 4.291, 5.844], [4.455, 7.859, 14.034], [9.73, 7.758, 7.525], [2.992, 1.395, 11.629], [4.166, 2.169, 8.136], [8.055, 1.146, 12.082], [9.373, 4.705, 7.779], [0.265, 3.752, 12.776], [2.557, 0.087, 12.496], [2.726, 10.139, 14.055], [4.89, 8.663, 6.397], [1.733, 8.904, 14.434], [9.039, 10.133, 14.413], [5.689, 6.128, 10.042], [6.384, 8.918, 10.573], [7.483, 0.708, 10.642], [3.679, 10.112, 8.235], [10.27, 10.38, 7.252], [7.155, 10.06, 9.554], [9.988, 9.17, 8.266], [6.169, 7.696, 6.852], [6.127, 0.39, 8.417], [5.479, 7.732, 9.797], [2.515, 6.776, 11.951], [9.416, 6.224, 5.495], [9.2, 7.764, 5.99], [9.868, 3.374, 10.209], [3.923, 4.746, 8.714], [4.2, 9.453, 14.241], [0.116, 9.013, 16.56], [2.245, 8.188, 9.52], [8.571, 9.499, 8.943], [10.389, 3.931, 8.791], [3.942, 8.247, 9.828], [9.6, 1.561, 11.944], [7.101, 2.22, 12.803], [2.338, 6.887, 8.557], [8.084, 10.309, 13.085], [9.216, 4.729, 6.149], [3.746, 9.859, 6.615], [6.428, 7.874, 8.476], [5.076, 3.48, 5.987], [2.205, 9.547, 6.075], [0.645, 10.102, 5.919], [0.906, 2.618, 6.25], [0.977, 9.071, 8.886], [0.717, 1.18, 5.447], [3.845, 7.451, 12.58], [3.995, 2.358, 6.516], [5.842, 6.102, 6.554], [2.51, 2.918, 6.124], [4.596, 0.791, 8.898], [1.603, 2.102, 11.11], [0.59, 2.769, 7.87], [10.373, 3.712, 5.573], [1.73, 7.887, 11.033], [10.183, 8.895, 5.224], [6.035, 7.527, 14.151], [4.04, 0.926, 10.426], [1.528, 6.208, 13.049], [9.806, 4.627, 21.954], [10.116, 0.832, 14.602], [8.366, 4.449, 17.268], [6.115, 1.534, 18.402], [1.057, 0.492, 22.247], [6.306, 8.4, 23.344], [2.802, 3.154, 23.346], [6.306, 9.874, 21.955], [4.429, 0.552, 20.184], [9.88, 1.853, 19.534], [6.305, 1.902, 21.761], [2.863, 3.315, 17.994], [9.693, 4.286, 15.392], [4.554, 1.857, 23.719], [1.056, 1.862, 23.719], [1.174, 0.525, 20.012], [6.652, 2.79, 19.81], [9.805, 3.156, 23.346], [2.807, 9.877, 21.96], [9.69, 6.829, 19.596], [6.302, 3.152, 23.346], [10.054, 5.45, 18.09], [1.056, 7.11, 23.72], [9.809, 8.405, 23.348], [6.145, 10.131, 19.514], [2.806, 1.904, 21.761], [8.212, 7.106, 17.884], [4.555, 0.49, 22.246], [4.553, 5.739, 22.24], [8.644, 9.075, 17.715], [6.309, 7.15, 21.757], [5.361, 6.471, 17.554], [8.051, 1.857, 23.717], [1.159, 9.965, 18.192], [4.932, 8.426, 19.588], [2.946, 1.926, 19.609], [8.056, 7.107, 23.713], [1.055, 5.744, 22.243], [6.449, 6.99, 19.246], [1.052, 4.304, 23.773], [9.708, 0.413, 18.096], [1.14, 3.088, 19.971], [3.834, 6.877, 15.192], [4.554, 4.298, 23.767], [3.313, 2.261, 16.178], [1.104, 6.087, 20.1], [9.812, 1.906, 21.763], [2.806, 8.403, 23.346], [4.592, 3.239, 19.8], [6.676, 9.783, 17.599], [2.437, 8.486, 18.276], [4.661, 5.914, 20.052], [8.054, 4.3, 23.769], [7.975, 5.935, 20.193], [9.808, 9.877, 21.959], [7.61, 8.701, 19.644], [8.196, 2.459, 16.457], [6.305, 4.624, 21.954], [3.144, 7.277, 19.637], [8.564, 3.318, 19.329], [4.557, 7.105, 23.713], [2.804, 7.154, 21.759], [9.816, 7.156, 21.76], [0.089, 2.858, 17.679], [8.054, 5.739, 22.242], [7.887, 0.891, 20.161], [2.802, 4.626, 21.958], [8.055, 0.489, 22.246], [4.558, 9.547, 23.771], [8.054, 9.549, 23.772], [1.058, 9.552, 23.776], [4.521, 4.656, 18.228], [4.488, 4.135, 16.256], [0.764, 4.954, 14.316], [5.638, 3.573, 10.551], [1.216, 4.485, 18.554], [5.541, 5.744, 15.393], [5.087, 1.488, 15.695], [5.413, 4.876, 13.577], [10.245, 8.617, 19.066], [5.515, 3.34, 12.482], [6.765, 1.046, 16.527], [1.648, 3.366, 15.335], [2.615, 0.901, 17.773], [2.737, 5.834, 18.168], [8.095, 10.116, 15.738], [7.036, 8.525, 12.898], [6.565, 4.346, 18.404], [0.734, 6.666, 15.506], [10.242, 2.41, 15.756], [2.639, 7.045, 16.623], [7.345, 5.288, 15.902], [2.469, 0.856, 15.05]]}, "structure_after_r2SCAN": {"cell_angstrom": [10.5, 10.5, 29.0], "elements": "Si Si Si O O Si O Si O O O O O Si O Si O Si O O O Si O O Si O O O O O Si Si Si O Si Si O Si O O O O Si O Si O O O O O Si Si O O O Si Si O O O Si O O Si O O O O O O O O O O Hf O Hf Hf Hf O O Hf O O O O O O Hf Hf O Hf Hf O O Hf Hf O O Hf Hf Hf O O O Hf O Hf O Hf Hf O O O O O Hf O O Hf O O O O O O O O O O Hf O O O O O Hf O O Hf O O O Hf O Sn O Sn Sn O O O Sn Sn O O O O Li O O Sn Li O O", "tags": "011111111000010101011101111100100011001111100111110000000001000010010111211122221121122112212122121221212111221211121122111121211211222121222221111111111111111111111", "positions_angstrom": [[6.223, 4.49, 6.592], [5.42, 4.608, 9.343], [0.164, 2.697, 11.485], [3.857, 2.33, 12.641], [9.712, 8.557, 14.06], [2.614, 5.461, 9.258], [1.174, 4.805, 9.184], [0.506, 8.14, 14.988], [2.997, 5.593, 10.833], [4.187, 0.811, 5.942], [7.568, 8.087, 6.044], [6.368, 3.982, 8.12], [7.666, 4.291, 5.844], [4.485, 7.828, 13.957], [9.73, 7.758, 7.525], [3.024, 1.396, 11.605], [4.166, 2.169, 8.136], [8.098, 1.123, 12.005], [9.373, 4.705, 7.779], [0.224, 3.664, 12.752], [2.563, 0.063, 12.407], [2.744, 10.073, 13.944], [4.89, 8.663, 6.397], [1.778, 8.802, 14.257], [9.096, 10.055, 14.254], [5.685, 6.116, 10.026], [6.377, 8.907, 10.572], [7.453, 0.722, 10.593], [3.679, 10.112, 8.235], [10.27, 10.38, 7.252], [7.143, 10.049, 9.531], [9.988, 9.17, 8.266], [6.169, 7.696, 6.852], [6.127, 0.39, 8.417], [5.47, 7.719, 9.79], [2.54, 6.734, 11.893], [9.416, 6.224, 5.495], [9.2, 7.764, 5.99], [9.868, 3.368, 10.199], [3.93, 4.749, 8.649], [4.227, 9.424, 14.144], [0.185, 8.946, 16.379], [2.243, 8.172, 9.496], [8.571, 9.499, 8.943], [10.389, 3.931, 8.791], [3.938, 8.242, 9.8], [9.656, 1.462, 11.82], [7.198, 2.229, 12.754], [2.339, 6.888, 8.511], [8.104, 10.258, 12.963], [9.216, 4.729, 6.149], [3.746, 9.859, 6.615], [6.428, 7.874, 8.476], [5.076, 3.48, 5.987], [2.205, 9.547, 6.075], [0.645, 10.102, 5.919], [0.906, 2.618, 6.25], [0.977, 9.071, 8.886], [0.717, 1.18, 5.447], [3.865, 7.418, 12.508], [3.995, 2.358, 6.516], [5.842, 6.102, 6.554], [2.51, 2.918, 6.124], [4.596, 0.791, 8.898], [1.656, 2.127, 11.073], [0.59, 2.769, 7.87], [10.373, 3.712, 5.573], [1.726, 7.843, 11.0], [10.183, 8.895, 5.224], [6.068, 7.516, 14.053], [4.085, 0.933, 10.427], [1.553, 6.11, 12.962], [9.895, 4.508, 21.775], [10.16, 0.766, 14.43], [8.417, 4.395, 17.089], [6.188, 1.436, 18.225], [1.146, 0.373, 22.068], [6.395, 8.282, 23.165], [2.891, 3.035, 23.167], [6.395, 9.755, 21.776], [4.522, 0.447, 20.011], [9.951, 1.736, 19.369], [6.394, 1.783, 21.582], [2.95, 3.201, 17.838], [9.759, 4.184, 15.319], [4.643, 1.738, 23.54], [1.145, 1.743, 23.54], [1.252, 0.406, 19.833], [6.738, 2.681, 19.638], [9.894, 3.037, 23.167], [2.896, 9.758, 21.781], [9.783, 6.717, 19.418], [6.392, 3.034, 23.167], [10.148, 5.319, 17.924], [1.145, 6.991, 23.541], [9.898, 8.286, 23.169], [6.218, 10.009, 19.337], [2.895, 1.786, 21.582], [8.302, 6.981, 17.718], [4.644, 0.371, 22.067], [4.642, 5.62, 22.06], [8.719, 8.963, 17.534], [6.398, 7.032, 21.578], [5.432, 6.371, 17.392], [8.14, 1.739, 23.538], [1.24, 9.876, 18.008], [5.012, 8.31, 19.41], [3.037, 1.811, 19.448], [8.146, 6.988, 23.534], [1.144, 5.625, 22.064], [6.539, 6.87, 19.082], [1.141, 4.185, 23.594], [9.768, 0.298, 17.929], [1.224, 2.981, 19.828], [3.869, 6.836, 15.102], [4.643, 4.18, 23.588], [3.383, 2.174, 16.016], [1.188, 5.962, 19.929], [9.901, 1.788, 21.584], [2.895, 8.284, 23.167], [4.674, 3.13, 19.637], [6.743, 9.674, 17.418], [2.481, 8.374, 18.126], [4.742, 5.802, 19.878], [8.143, 4.181, 23.59], [8.07, 5.821, 20.017], [9.897, 9.758, 21.78], [7.682, 8.591, 19.46], [8.251, 2.366, 16.307], [6.394, 4.505, 21.775], [3.235, 7.169, 19.466], [8.651, 3.201, 19.141], [4.646, 6.986, 23.534], [2.893, 7.035, 21.58], [9.905, 7.037, 21.581], [0.239, 2.677, 17.539], [8.143, 5.62, 22.063], [7.97, 0.778, 19.983], [2.892, 4.508, 21.778], [8.144, 0.37, 22.067], [4.647, 9.428, 23.592], [8.143, 9.43, 23.593], [1.147, 9.434, 23.597], [4.599, 4.54, 18.069], [4.559, 4.046, 16.094], [0.814, 4.863, 14.24], [5.594, 3.547, 10.523], [1.3, 4.359, 18.397], [5.585, 5.708, 15.277], [5.162, 1.412, 15.517], [5.441, 4.875, 13.453], [10.317, 8.502, 18.873], [5.563, 3.285, 12.448], [6.827, 0.942, 16.363], [1.722, 3.298, 15.214], [2.732, 0.782, 17.631], [2.813, 5.718, 18.002], [8.173, 10.034, 15.588], [6.969, 8.547, 12.707], [6.641, 4.258, 18.254], [0.754, 6.594, 15.382], [10.301, 2.296, 15.638], [2.625, 6.954, 16.496], [7.403, 5.223, 15.72], [2.45, 0.755, 14.973]]}, "run_times": ["melt and quench of 2 cells with the learned potential PET-MAD, 64 runs (165 atoms): 2,043 to 7,352 s each on 4 vCPUs (AMD EPYC, Intel Xeon).", "r²SCAN relaxation, 126 runs (165 atoms): 115 to 735 s each on 16 vCPUs (AMD EPYC, Intel Xeon).", "HSE06 single point, 3 runs (165 atoms): 440 to 572 s each on 16 vCPUs (AMD EPYC)."]}